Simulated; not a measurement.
{"formula": "KSmS2", "space_group": "R-3m", "property": "electronic permittivity and Born charges", "method": {"name": "HSE06 perturbation theory, with the ions held, on the structure from r²SCAN+rVV10", "program": "our DFT code", "known_error": "In our tests of HSE06 on 19 crystals without moments, the electronic permittivity was typically 2% from the measured one, and at worst 35% too low, but no tested crystal had 4f in the core."}, "notes": ["The indices and the reflectance, at normal incidence, hold well below the gap and above the vibrations, and the polarisability is by Clausius and Mossotti's relation. A single permittivity is a mean over directions, and the single index and the reflectance follow from the mean electronic permittivity. The principal indices are listed lowest first, and the birefringence is their spread.", "Tensors have x along a and y in the plane of a and b, and a Born tensor is that of the atom at its site's listed position, with a row for each direction of the field.", "The structure's stability wasn't tested in HSE06.", "The remaining notes are on the crystal's structure and ground state.", "Sm is calculated as trivalent, with its 4f electrons held in the core, so their moment and levels are left out. Its PAW file is pslibrary's, regenerated with an added f projector that was set by agreement with VASP.", "Sm's empty 4f level may really lie below the conduction band, and narrow the gap.", "The gap in r²SCAN+rVV10 is usually too narrow, unless a real 4f level lies inside it."], "values": {"electronic_permittivity": 4.41, "refractive_index": 2.1, "principal_refractive_indices": [1.929, 2.18, 2.18], "birefringence": 0.251, "reflectance_below_the_gap": 0.126, "electronic_polarisability_Å3_per_formula_unit": 13.5, "electronic_permittivity_tensor": [[4.75, 0, 0], [0, 4.75, 0], [0, 0, 3.72]], "born_charges_e": [{"site": "K", "mean": 1.24, "tensor": [[1.02, 0, 0], [0, 1.02, 0], [0, 0, 1.67]]}, {"site": "Sm", "mean": 3.55, "tensor": [[4.33, 0, 0], [0, 4.33, 0], [0, 0, 2.0]]}, {"site": "S", "mean": -2.39, "tensor": [[-2.67, 0, 0], [0, -2.67, 0], [0, 0, -1.83]]}]}, "structure": {"cell": {"a": 4.11, "c": 21.831}, "sites": [["K", "3a", 0, 0, 0], ["Sm", "3b", 0, 0, 0.5], ["S", "6c", 0, 0, 0.2362]], "relaxed_in": "r²SCAN+rVV10", "starting_structure": "a measured one from the Crystallography Open Database"}, "ground_state": {"method": "r²SCAN+rVV10", "program": "our DFT code", "energy_above_hull_meV_per_atom": 0, "magnetic_order_without_4f_moments": "none"}, "notes_on_the_results": {"notes": ["The field's first k-mesh was too coarse, so HSE06's response is from a finer one."]}, "run_times": {"this_property": ["Our DFT code, HSE06 single point (4 atoms, 36 k-points): 10 s on 16 vCPUs (Intel Xeon).", "Our DFT code, HSE06 DFPT permittivity and Born charges with their ground state (4 atoms, 36 k-points): 72 s on 16 vCPUs (AMD EPYC).", "Our DFT code, HSE06 DFPT permittivity and Born charges with their ground state (4 atoms, 108 k-points, 144-point k-mesh for the field's response in a reduced basis, 400-point k-mesh for the sum of the electric susceptibility, 3×3×3 k-mesh for the exact exchange in that response): 3.2 min on 32 vCPUs (AMD EPYC).", "Together these used 2.1 vCPU-hours."]}}